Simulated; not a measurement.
{"formula": "Rb2Pt3S4", "space_group": "Fmmm", "property": "point defect", "of": {"defect": "Cr on Pt's site", "site": ["Pt", "8e", 0.25, 0.25, 0]}, "method": {"name": "r²SCAN+rVV10 supercell at one k-point, searched from several starting structures in PBEsol, corrected for its size, and set against HSE06's band edges", "program": "VASP 6.6.1, with our DFT code for the band edges and the permittivity, and pydefect 0.10.1 for the correction", "known_error": "Twenty-nine levels of Ti to Cu, nearly all in tetrahedral semiconductors, were 0.2 eV from measured ones on average, but both in gaps of over 3.5 eV were 0.8 too high; formation energies were 0.5 eV off for Schottky and Frenkel pairs, nearly all in halides, and a like calculation of neutral oxygen vacancies was 0.8 eV off."}, "notes": ["Charges from +4 to 0 were calculated, in a supercell of 54 atoms whose images lie 10.9 Å apart. There, at one mean-value k-point, away from Γ, VASP relaxed 23 defect structures with PBEsol, and then, with r²SCAN+rVV10, the best at each charge that the defect held. A relaxation stops, often at its first step in the second functional, once it is predicted to gain under 4 meV more in the first or 8 meV in the second, and that gain is counted. One that runs out of steps may have up to 50 meV left. The size correction (after Kumagai and Oba) uses a static permittivity of 6.9 to 10.1 by axis. Of two sites it is on the one that is lowest at a charge of +4, by 0.07 eV in PBEsol. Its other charges were started only there, and on another site its levels may differ.", "The remaining notes are on the crystal's structure and ground state.", "The gap in r²SCAN+rVV10 is typically 20 to 30% too narrow, by our tests."], "caution": "Some of these results are doubtful; see the notes after them.", "values": {"host_band_gap_eV": 2.37, "stable_charges": [1, 0], "further_charges_may_be_stable": true, "transition_levels": [{"charges": "+1/0", "above_valence_band_eV": 0.46, "below_conduction_band_eV": 1.91}], "formation_energy_with_fermi_level_at_valence_band_top_eV": {"+1": -0.09, "0": 0.37}, "formation_energy_with_fermi_level_in_mid_gap_eV": 0.37, "growth_for_these_energies": {"favours_the_defect": "most", "chemical_potentials_from_elements_at_0_K_eV": {"Cr": -1.32, "Pt": -0.02}, "in_equilibrium_with": ["the phases into which the crystal would decompose, in its place", "solid PtS from the Materials Project", "solid Rb₂PtS₂ from the Materials Project", "solid CrPt₈ (structure by analogy)", "solid RbCr₃S₅ from the Materials Project"]}, "unpaired_electrons": {"+1": 3, "0": 4}, "capture_of_a_carrier": {"charge_before": 1, "captures": "electron", "zero_phonon_line_eV": 1.91, "relaxation_energy_eV": 0.29, "mean_phonon_energy_meV": 13, "huang_rhys_factor": 23.0, "classical_barrier_to_nonradiative_capture_eV": 2.22, "emission_peak_if_radiative_eV": 1.61, "emission_width_at_300_K_eV": 0.29}}, "structure": {"cell": {"a": 6.344, "b": 10.894, "c": 12.715}, "sites": [["Rb", "8i", 0, 0, 0.3479], ["Pt", "4a", 0, 0, 0], ["Pt", "8e", 0.25, 0.25, 0], ["S", "16m", 0, 0.1671, 0.1172]], "relaxed_in": "r²SCAN+rVV10", "starting_structure": "a measured one from the Crystallography Open Database"}, "ground_state": {"method": "r²SCAN+rVV10", "program": "our DFT code", "energy_above_hull_meV_per_atom": 16, "magnetic_order": "none"}, "notes_on_the_results": {"notes": ["Aligned by the mean electrostatic potential, HSE06's valence-band top lies 0.49 eV below r²SCAN+rVV10's, and its conduction-band bottom 0.35 eV above r²SCAN+rVV10's, whose gap is 1.53 eV with the supercell's settings. These values leave out spin–orbit coupling, which narrows the ground state's gap by 0.02 eV. Unless it is said below, a deep level stays put while those edges move, so its depth changes by that edge's shift.", "At a charge of +1, with three unpaired electrons and 89% of the atoms' spin on one Cr, it has 4 S at 2.37 Å and 2 Pt at 2.85 Å, where Pt had 4 S at 2.36 Å. At a charge of 0, with four unpaired electrons and 91% of the atoms' spin on one Cr, it has 4 S at 2.40 Å, where Pt had 4 S at 2.36 Å.", "These energies put the crystal 16 meV per atom above its competing phases of other formulas, which is within the functional's error, so it is taken as level with them, which narrows the chemical potentials' range or fixes them.", "At a charge of +1 the defect can capture an electron from the conduction-band bottom, which frees 1.91 eV. The atoms then move, by 4.7 amu^½ Å in mass-weighted distance, and give 0.29 eV to phonons, so the emission peaks at 1.61 eV. Of that relaxation, 0.10 eV is the correction for the cell's size, mostly for the ions' polarisation beyond it. The motion and its forces are only those within the cell. By the forces that set off that motion, the phonons' mean energy is 13 meV, and so the Huang–Rhys factor is 23. That makes the band 0.14 eV wide at half its height in the cold, and 0.29 eV at 300 K. The two states' parabolas cross 2.2 eV up, which is the classical barrier to capture without light. Any error in HSE06's gap passes into these energies. Stiff modes rule the phonons' mean energy, so the Huang–Rhys factor is a lower bound. This isn't the light of a transition within Cr's own d or f shells, which wasn't calculated. In our tests in GaN, this method's emission peaks were 0.15 to 0.9 eV too low.", "Where Cr has a partly filled d or f shell, its levels are less sure, since r²SCAN misplaces such a shell. No run was made at a negative charge, since the search stops where PBEsol shows no level of the defect's own for more electrons, so such a state isn't ruled out.", "With the Fermi level less than 0.09 eV above the valence-band top its energy is below zero, so it would form until it had pushed the Fermi level back.", "The level (+1/0) lies inside r²SCAN's own valence band, and would leave the gap if it moved with that edge to HSE06's. Only the nearest neighbours are listed, so longer bonds may be left out.", "Another form of this crystal is 1 meV per atom lower, so this one may be unstable to a distortion that this supercell can't hold."]}, "run_times": {"this_property": ["Our DFT code, r²SCAN single point, 2 runs (9 atoms): 6 s (45 k-points) and 10 s (180 k-points) on 4 vCPUs (AMD EPYC).", "Our DFT code, r²SCAN single point with band energies, 3 runs (9 atoms, 45 k-points): from 6 s (bands at 15 k-points) to 13 s (bands at 60 k-points) on 4 vCPUs (AMD EPYC), summing to 27 s.", "Our DFT code, HSE06 single point with band energies (9 atoms, 45 k-points, bands at 6 k-points): 73 s on 16 vCPUs (Intel Xeon).", "Our DFT code, r²SCAN single point with band energies (9 atoms, 5×5×5 k-mesh, bands at 4 k-points): 12 s on 4 vCPUs (Intel Xeon).", "Our DFT code, r²SCAN DFPT Γ-point phonons, permittivity and Born charges with their ground state (9 atoms, 105 k-points, further k-points of its own for the field's response): 27 s on 16 vCPUs (AMD EPYC).", "pydefect, finite-size charge corrections, 22 runs: 2 to 3 s each on 4 vCPUs (AMD EPYC), summing to 59 s.", "Its runs, timed or not, include those on the perfect crystal, and any on an element, but not those behind its hull of competing phases."]}}